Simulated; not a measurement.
{"formula": "C14H12O2", "space_group": "P-1", "property": "refractive index and optical absorption", "method": {"name": "r²SCAN+rVV10 by independent particles, moved to HSE06's gap, without excitons, local fields, phonons or spin–orbit coupling", "program": "dft", "known_error": "In our tests on three crystals of molecules or rare-gas atoms the refractive index was 6 to 9% too high, partly because their relaxed cells are denser than the measured ones."}, "notes": ["Local fields, which are strong in a molecule or a molecular ion, would lower the index most along its bonds, and can halve the birefringence, though they hardly changed a carbonate's.", "The onsets rest on HSE06's gap, which is too narrow in such crystals, and leave out excitons, which lower a real edge and so take back much of that error, or reverse it. In our two tests, that gap lay 0.3 and 0.4 eV above the measured edge of absorption.", "Coordinates of k are in the reciprocal axes of the conventional cell.", "The remaining notes are on the crystal's structure and ground state.", "In a crystal of molecules, the gap in r²SCAN+rVV10 was typically 35 to 45% narrower than by G₀W₀ in our tests."], "values": {"refractive_index_at_long_wavelengths": 1.76, "electronic_permittivity": 3.09, "refractive_index_at_589_nm": 1.8, "refractive_index_at_589_nm_by_polarisation": {"at 57° from c": 1.58, "at 43° from c": 1.83, "at 27° from a": 1.98}, "birefringence_at_long_wavelengths": 0.347, "birefringence_at_589_nm": 0.393, "abbe_number": 22, "onset_of_direct_absorption_at_1_per_μm_eV": 4.25, "onset_above_band_gap_eV": 0.06, "onset_of_direct_absorption_at_10_per_μm_eV": 4.3, "direct_absorption_at_589_nm_per_μm": 0, "efficiency_of_an_ideal_solar_cell_0.5_μm_thick_by_direct_absorption_percent": 0.0}, "structure": {"cell": {"a": 8.138, "b": 8.837, "c": 8.893, "alpha": 77.83, "beta": 67.56, "gamma": 64.32}, "sites": [["C", "2i", 0.0122, 0.2898, 0.0841], ["C", "2i", 0.0404, 0.7772, 0.6302], ["C", "2i", 0.0462, 0.2972, 0.2242], ["C", "2i", 0.1027, 0.7912, 0.9122], ["C", "2i", 0.1561, 0.858, 0.6242], ["C", "2i", 0.169, 0.3859, 0.2202], ["C", "2i", 0.1848, 0.8649, 0.766], ["C", "2i", 0.2605, 0.1046, 0.7177], ["C", "2i", 0.3456, 0.8626, 0.1819], ["C", "2i", 0.3707, 0.334, 0.6765], ["C", "2i", 0.3741, 0.6955, 0.2315], ["C", "2i", 0.3965, 0.1671, 0.7291], ["C", "2i", 0.4605, 0.9314, 0.2007], ["C", "2i", 0.4843, 0.4027, 0.6973], ["H", "2i", 0.0155, 0.7737, 0.5198], ["H", "2i", 0.0771, 0.3477, -0.0299], ["H", "2i", 0.0793, 0.5163, 0.2541], ["H", "2i", 0.1273, 0.7979, 1.0216], ["H", "2i", 0.2217, 0.9158, 0.5108], ["H", "2i", 0.2475, 0.3252, 0.307], ["H", "2i", 0.2338, 0.9402, 0.1286], ["H", "2i", 0.2731, 0.3887, 0.0986], ["H", "2i", 0.2599, 0.4089, 0.6216], ["H", "2i", 0.284, 0.6423, 0.2168], ["H", "2i", 0.4412, 0.0602, 0.1595], ["H", "2i", 0.462, 0.5327, 0.6579], ["O", "2i", 0.1203, 0.1908, 0.6762], ["O", "2i", 0.3063, 0.9389, 0.765]], "relaxed_in": "r²SCAN+rVV10", "starting_structure": "a measured one from the Crystallography Open Database"}, "ground_state": {"method": "r²SCAN+rVV10", "program": "dft", "energy_above_hull_meV_per_atom": 175, "magnetic_order": "none"}, "notes_on_the_results": {"notes": ["Every transition is moved up by 0.80 eV, which makes the least direct gap 4.25 eV, as in HSE06. The band gap in HSE06 is 4.19 eV, and without phonons nothing is absorbed between the two.", "The transition across r²SCAN+rVV10's least direct gap, at a point near k = (0.28, −0.22, 0.07), is weak: its Kane energy 2|p|²/m is 0.29 eV, as a mean over polarisations. The first transition at that point whose mean Kane energy is 1 eV or more lies 1.04 eV higher. But absorption is strong just above that gap, so the transition across the least direct gap doesn't describe the edge.", "Some polarisation reaches 1 per μm at 4.25 eV, and at 4.34 eV all of them do, a spread of 0.09 eV. The first polarisation lies at 31° from b and the last at 40° from c, 89° apart.", "Up to 11 eV, the mean ε₂, smoothed by 0.1 eV, has peaks of 1.1 at 4.4 eV, 4.6 at 5.3 eV, 6.3 at 6.1 eV and 0.88 at 7.9 eV.", "The remaining notes are on the crystal's structure and ground state.", "Its volume ends 9% smaller than in the measured structure from which it began. The calculation leaves out thermal and zero-point expansion."]}, "run_times": {"this_property": ["HSE06 single point with band energies (56 atoms, 12 k-points, bands at 8 k-points): 26 s on 16 vCPUs (AMD EPYC).", "r²SCAN+rVV10 single point with independent-particle optics (56 atoms, 36 k-points, 212 bands, k·p interpolation between the k-points): 34 s on 16 vCPUs (AMD EPYC).", "r²SCAN+rVV10 single point with independent-particle optics (56 atoms, 36 k-points, 1 k-point for the optics, 78 empty bands): 26 s on 16 vCPUs (AMD EPYC).", "Together these used 23 vCPU-minutes."]}}